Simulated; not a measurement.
{"formula": "CaRu3O12", "space_group": "R3c", "property": "magnetic ground state among collinear orders", "method": {"name": "r²SCAN", "program": "dft", "known_error": "On oxides and halides that come out as metals without a U in our tests, it told rightly whether a magnet has a net moment or is an antiferromagnet in 25 of 44, and gave moments to 32 of 38 that have no magnetic order. Its competing phases and elements may have used one too. Put on one zero, their energies agreed within 0.13 meV per atom in nine of ten, but about one magnetic run in fifty ended in another state."}, "notes": ["The moments are spins alone, and a site's is that within a sphere whose radius is about 0.4 of its atom's shortest bond.", "A label such as O2 counts that element's sites, in the structure's order.", "The polarisation is averaged over about 0.1 eV.", "Without a U, r²SCAN can turn an insulating oxide or halide with moments into a metal.", "r²SCAN can give a metal moments that are too large, or that the real one lacks, and can choose the wrong order."], "caution": "Some of these results are doubtful; see the notes after them.", "structure": {"cell": {"a": 9.501, "c": 22.873}, "sites": [["Ca", "6a", 0, 0, 0], ["Ru", "18b", 0.0457, 0.3056, 0.3717], ["O", "18b", 0.0398, 0.2067, 0.4357], ["O", "18b", 0.1322, 0.4279, 0.7101], ["O", "18b", 0.161, 0.4873, 0.9824], ["O", "18b", 0.2073, 0.1084, 0.6907]], "relaxed_in": "r²SCAN", "starting_structure": "a calculated one from the Alexandria database"}, "values": {"magnetic_order": "ferromagnetic", "kind_of_order_is_decided_in_this_method": true, "net_moment_μB_per_formula_unit": 2.0, "magnetisation_T": 0.078, "site_moments_μB": {"Ru": 0.25, "O2": 0.04, "O3": 0.09, "O4": 0.07}, "spin_polarisation_at_fermi_level_percent": 100, "whole_band_gap_of_the_insulating_spin_eV": 2.95, "list_of_orders": [{"order": "parallel spins", "energy_meV_per_magnetic_atom": 0}, {"order": "spins opposed in none of the Ru–Ru pairs at 4.70 Å, half at 4.74 Å and half at 4.90 Å", "energy_meV_per_magnetic_atom": 7.7}, {"order": "spins opposed in 2/3 of the Ru–Ru pairs at 4.70 Å, none at 4.74 Å and 2/3 at 4.90 Å", "energy_meV_per_magnetic_atom": 9.7}, {"order": "spins opposed in 2/3 of the Ru–Ru pairs at 4.70 Å, 2/3 at 4.74 Å and none at 4.90 Å", "energy_meV_per_magnetic_atom": 22}]}, "ground_state": {"method": "r²SCAN", "program": "dft", "energy_above_hull_meV_per_atom": 134}, "notes_on_the_results": {"notes": ["By their coarse meshes of k-points, the list's energies can be several meV off.", "This is the lowest state found from seven collinear starts. The list's distances and energies, per Ru, are from rougher runs with fewer k-points, on the structure relaxed from parallel spins. With the two compared states relaxed and with the full k-points, the best other state lies 6.8 meV per Ru higher. The list leaves out further states, from +22 up.", "The ground state's Fermi level lies about 0.3 eV above a gap of about 2.4 eV, with 4 electrons between them for every 32 atoms. It is a half-metal, with its gap in the minority spin."]}}